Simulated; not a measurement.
{"formula": "Co3Al", "space_group": "Fm-3m", "property": "magnetocrystalline anisotropy and orbital moments", "method": {"name": "r²SCAN with spin–orbit coupling, by second variation with a local stand-in for r²SCAN's exchange–correlation kernel in the spins' response", "program": "dft", "known_error": "On 20 ferromagnetic metals in our tests, given their measured structures and orders, it had the measured easy direction for 15 and the anisotropy constant within a factor of two for 10, but another order can reverse its sign."}, "notes": ["The finest k-mesh has 8,000 points, with 39 empty bands and a smearing of 0.1 eV.", "By its cubic symmetry the crystal has no anisotropy of second order.", "An element's sites are numbered as they come in the structure.", "The remaining notes are on the crystal's structure and ground state.", "r²SCAN puts the magnetic metals Cr, Fe and Co too low in energy beside many of their compounds, so one that has been made can seem unstable, most of all where that element is among its competing phases.", "r²SCAN can give a metal moments that are too large, or that the real one lacks, and can choose the wrong order."], "caution": "Some of these results are doubtful; see the notes after them.", "values": {"anisotropy_constant_MJ_per_m3": null}, "structure": {"cell": {"a": 5.656}, "sites": [["Co", "4a", 0, 0, 0], ["Co", "8c", 0.25, 0.25, 0.25], ["Al", "4b", 0.5, 0.5, 0.5]], "relaxed_in": "r²SCAN", "starting_structure": "a calculated one from the Open Quantum Materials Database"}, "ground_state": {"method": "r²SCAN", "program": "dft", "energy_above_hull_meV_per_atom": 43, "magnetic_order": "ferromagnetic"}, "notes_on_the_results": {"notes": ["The cell in which it was calculated lacks the crystal's cubic symmetry, so the constant below is only that cell's error, and isn't given as a value.", "Spin–orbit coupling is added to the collinear state by second variation. In r²SCAN the spin moments within atomic spheres are Co1 2.09, Co2 1.58, Al −0.06 μB. The net spin moment gives μ₀M = 1.25 T.", "The easy axis comes out as c. Spins at right angles to it, along a, cost 0.0012 meV per magnetic atom more, so K = 0.0128 MJ/m³, to within about 0.0117 from the k-points and their smearing. K is too near its error, so which direction is easier isn't settled.", "In meV per magnetic atom, the energy along a less that along c is made of +0.0012 from spin–orbit coupling in second variation and +0.0000 from the dipolar fields of every atom's moment (without a sample's shape). Half the change in each element's spin–orbit energy is Co +0.0012, Al +0.0000. That splits what two elements cause together equally between them, and would add up to the first part if second order were exact.", "Orbital moments within atomic spheres, in second variation, with the spins along c and then along a, and positive where parallel to the atom's spin: Co1 0.091 and 0.091; Co2 0.044 and 0.044 μB.", "The anisotropy field 2|K|/M would be 0.0257 T and the hardness 0.10, but no field, magnetic hardness or energy product is given as a value, since K's sign isn't settled.", "The DFT code's own check of how the spins respond is poor here, so second variation may be far off a self-consistent result.", "The remaining notes are on the crystal's structure and ground state.", "The crystal's relaxation began in space group I4/mmm with 4 atoms in the primitive cell, and ended within 0.03 Å of the higher symmetry of space group Fm-3m.", "Learned potentials relaxed some other structures of this formula and put them higher, and DFT didn't calculate them, so one may still be lower."]}, "run_times": {"this_property": ["r²SCAN single point with force-theorem magnetic anisotropy (4 atoms, 10×10×10 k-mesh, spin-polarised): 23 s on 4 vCPUs (AMD EPYC).", "r²SCAN single point with force-theorem magnetic anisotropy (4 atoms, 10×10×10 k-mesh, 20×20×20 k-mesh for the non-self-consistent bands, spin-polarised): 25 s on 16 vCPUs (AMD EPYC).", "pymatgen, Ewald sums of magnetic dipoles: 1 s on 4 vCPUs (AMD EPYC).", "Together these used 8.3 vCPU-minutes."]}}